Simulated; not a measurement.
{"formula": "Ca5Sb2P", "space_group": "Pnma", "property": "relaxed structure and formation energy", "method": {"name": "r²SCAN+rVV10", "program": "dft", "known_error": "On compounds with a large volume per atom in our tests, it missed measured formation enthalpies by 0.06 eV per atom and volumes by 1.7% on average. Its competing phases and elements may have used any of our builds. Put on one zero, their energies agreed within 0.13 meV per atom in nine of ten, but about one magnetic run in fifty ended in another state."}, "notes": ["A learned potential took the relaxation's first steps, and DFT finished it. No distortion of lower symmetry was looked for, except any that an order of spins or orbitals brings, so the crystal may be unstable against one.", "The values with spin–orbit coupling rest on a further run, with no atom moved and the spins started along c. All the others leave it out.", "A label such as Ca1 counts that element's sites, in the structure's order.", "The formation energy is relative to fcc Ca, rhombohedral Sb and black P (measured enthalpies usually start from red P or else from white P, which lies higher).", "Our list of phases has no other structure of this formula, so none was compared.", "r²SCAN+rVV10 can choose the wrong magnetic order, or give one to a crystal that really has none."], "values": {"formation_energy_eV_per_atom": -1.256, "energy_above_hull_meV_per_atom": 0, "cohesive_energy_eV_per_atom": 3.78, "band_gap_eV": 0.59, "gap_is_direct": false, "least_direct_gap_eV": 0.83, "density_g_per_cm3": 3.46, "volume_Å3_per_atom": 28.48, "magnetic_order": "antiferromagnetic", "kind_of_order_is_decided_in_this_method": true, "net_moment_μB_per_formula_unit": 0.0, "formation_energy_with_spin_orbit_eV_per_atom": -1.255, "band_gap_with_spin_orbit_eV": 0.59, "dimensions_of_bonding": 3, "is_polar": false, "nearest_neighbours_Å": {"Ca–P": 2.87, "Ca–Sb": 3.18}, "neighbours": {"Ca1": "1 P at 3.07 Å and 4 Sb (2 at 3.18 and 2 at 3.20 Å)", "Ca2": "1 P at 2.90 Å and 4 Sb (2 at 3.22 and 2 at 3.27 Å)", "Ca3": "1 P at 2.87 Å and 4 Sb (2 at 3.26 and 2 at 3.30 Å)", "Ca4": "2 P at 2.88 and 3.05 Å, 3 Sb (1 at 3.31, 1 at 3.36 and 1 at 3.57 Å) and 4 Ca at 3.53 to 3.69 Å", "Sb": "9 Ca at 3.18 to 3.57 Å", "P": "7 Ca at 2.87 to 3.07 Å"}, "shortest_distances_of_other_pairs_Å": {"Ca–Ca": 3.5}, "lowest_mixture_of_other_formulas": [{"formula": "Ca5Sb3", "space_group": "Pnma", "share_of_atoms": 0.5, "formation_energy_eV_per_atom": -1.196, "structure_is_from": "the Materials Project"}, {"formula": "Ca5SbP2", "space_group": "I4/mcm", "share_of_atoms": 0.5, "formation_energy_eV_per_atom": -1.283, "structure_is_by_analogy": true}], "energy_above_that_mixture_meV_per_atom": -16}, "structure": {"cell": {"a": 12.286, "b": 9.208, "c": 8.056}, "sites": [["Ca", "4c", 0.0026, 0.25, 0.0455], ["Ca", "4c", 0.2136, 0.25, 0.3364], ["Ca", "4c", 0.2962, 0.25, 0.8655], ["Ca", "8d", 0.0706, 0.0377, 0.6855], ["Sb", "8d", 0.1712, 0.5116, 0.0698], ["P", "4c", 0.4853, 0.25, 0.074]], "relaxed_in": "r²SCAN+rVV10", "before_relaxation": {"source": "a guess, made by putting other elements into another crystal's structure, and relaxing or resizing it with learned potentials", "space_group": "Pnma", "cell": {"a": 12.446, "b": 9.231, "c": 8.064}, "sites": [["Ca", "4c", 0.0008, 0.25, 0.0509], ["Ca", "4c", 0.2126, 0.25, 0.3351], ["Ca", "4c", 0.3009, 0.25, 0.8622], ["Ca", "8d", 0.073, 0.0354, 0.6838], ["Sb", "8d", 0.1704, 0.5092, 0.0645], ["P", "4c", 0.4879, 0.25, 0.0697]]}}, "notes_on_the_results": {"notes": ["The hull is built from a list of measured and predicted phases of these elements, in the same method. Most of those were relaxed by a learned potential and then loosely by DFT, which in a few left the potential's cell as it was. Unlike the crystal, the competing phases and elements weren't searched for opposed orders of spins that no one atom holds, which could lower some of them.", "The relaxed crystal is itself among the listed phases, one built by analogy with a form of Sr₅Sb₂P.", "Each spin is spread over several atoms or lies between them. The spin density's absolute value adds up to 0.94 μB per formula unit, and the moments within atomic spheres, without their signs, to 0.23. The state that counts as parallel spins has a net moment of 1.00 μB per formula unit.", "The band gap is indirect, from a point near k = (0.5, 0.38, 0.5) to Γ. The least direct gap lies at a point near k = (0, 0.15, 0.14). Here k is in the reciprocal axes of the conventional cell.", "Another opposed order of its spins, which wasn't relaxed, may lie as low, and would have somewhat different moments and bands."]}, "run_times": {"relaxation_and_ground_state": ["The learned potential PET-MAD, first guess at the structure, which DFT may not use (32 atoms): 11 s on 4 vCPUs (Intel Xeon).", "r²SCAN+rVV10 single point, 17 runs: from 11 s (32 atoms, 18 k-points, light settings) to 97 s (32 atoms, 18 k-points, spin-polarised, light settings) on 16 vCPUs, summing to 10 min.", "r²SCAN+rVV10 relaxation, 3 runs (32 atoms): from 37 s (54 k-points, 2 steps) to 81 s (24 k-points, spin-polarised, 5 steps) on 16 vCPUs (Intel Xeon), summing to 2.6 min.", "r²SCAN+rVV10 single point, 24 runs (spin-polarised): from 35 s (32 atoms, 8 k-points, light settings) to 5.0 min (32 atoms, 54 k-points) on 4 vCPUs (Intel Xeon), summing to 45 min.", "r²SCAN+rVV10 single point, 4 runs (64 atoms, spin-polarised): from 1.7 min (3×3×3 k-mesh) to 3.7 min (24 k-points) on 16 vCPUs (Intel Xeon), summing to 11 min.", "r²SCAN+rVV10 single point with band energies, 4 runs (32 atoms, 54 k-points, spin-polarised): from 57 s (bands at 15 k-points) to 14 min (bands at 73 k-points) on 16 vCPUs (Intel Xeon), summing to 17 min.", "r²SCAN+rVV10 single point with band energies (32 atoms, 18 k-points, bands at 15 k-points, spin-polarised): 6.2 min on 4 vCPUs (Intel Xeon).", "r²SCAN+rVV10+SOC single point with band energies (32 atoms, 18 k-points, bands at 15 k-points): 13 min on 16 vCPUs (Intel Xeon).", "Together these used 18 vCPU-hours."]}}